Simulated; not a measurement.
{"formula": "Sc3Si5", "space_group": "Fdd2", "property": "relaxed structure and formation energy", "method": {"name": "r²SCAN", "program": "dft", "known_error": "On alloys and other crystals with few anions or none in our tests, it missed measured formation enthalpies by 0.05 eV per atom and volumes by 1.5% on average. Its competing phases and elements may have used one too. Put on one zero, their energies agreed within 0.13 meV per atom in nine of ten, but about one magnetic run in fifty ended in another state."}, "notes": ["A learned potential took the relaxation's first steps, and DFT finished it. No distortion of lower symmetry was looked for, except any that an order of spins or orbitals brings, so the crystal may be unstable against one.", "The hull is built from a list of measured and predicted phases of these elements, in the same method. Most of those were relaxed by a learned potential and then loosely by DFT, which in a few left the potential's cell as it was.", "In our tests the cohesive energies of 22 transition metals missed by 0.4 eV per atom on average, and a compound carries its elements' errors in proportion.", "The states at the Fermi level are averaged over about 0.1 eV.", "A label such as Sc1 counts that element's sites, in the structure's order.", "The formation energy is relative to hcp Sc (ferromagnetic in r²SCAN, unlike the real metal; the moments lower it by about 40 meV per atom) and diamond Si.", "Our list of phases has no other structure of this formula, so none was compared."], "values": {"formation_energy_eV_per_atom": -0.621, "energy_above_hull_meV_per_atom": 31, "cohesive_energy_eV_per_atom": 5.05, "band_gap_eV": 0.0, "states_at_fermi_level_per_eV_per_atom": 0.34, "unenhanced_sommerfeld_coefficient_mJ_per_K2_per_mol_of_atoms": 0.79, "density_g_per_cm3": 3.36, "volume_Å3_per_atom": 16.99, "magnetic_order": "none", "dimensions_of_bonding": 3, "is_polar": true, "nearest_neighbours_Å": {"Si–Si": 2.38, "Sc–Si": 2.73}, "neighbours": {"Sc1": "10 Si at 2.75 to 3.19 Å and 8 Sc at 3.65 to 3.85 Å", "Sc2": "10 Si at 2.73 to 3.17 Å and 8 Sc at 3.61 to 3.85 Å", "Si1": "2 Si at 2.38 Å (107° apart) and 6 Sc (2 at 2.75, 2 at 2.80 and 2 at 3.04 Å) [2 more Si at 3.02 Å]", "Si2": "3 Si (2 at 2.38 and 1 at 2.41 Å) and 6 Sc at 2.79 to 2.93 Å", "Si3": "2 Si at 2.38 and 2.41 Å (101° apart) and 6 Sc (4 at 2.73 to 2.78 and 2 at 3.17 to 3.19 Å) [2 more Si at 2.99 to 3.02 Å]"}, "lowest_mixture_of_other_formulas": [{"formula": "ScSi", "space_group": "Cmcm", "share_of_atoms": 0.75, "formation_energy_eV_per_atom": -0.87, "structure_is_from": "the Materials Project"}, {"formula": "Si", "share_of_atoms": 0.25}], "energy_above_that_mixture_meV_per_atom": 31}, "measured": ["Measured on Sc3Si5 (AlB2 type, P6/mmm): formation enthalpy -569 kJ/mol (298 K)."], "structure": {"cell": {"a": 5.33, "b": 15.997, "c": 12.754}, "sites": [["Sc", "8a", 0, 0, 0], ["Sc", "16b", 0.0137, 0.1691, 0.5058], ["Si", "8a", 0, 0, 0.448], ["Si", "16b", 0.0001, 0.1644, 0.0871], ["Si", "16b", 0.055, 0.183, 0.9036]], "relaxed_in": "r²SCAN", "before_relaxation": {"source": "a calculated one from the Alexandria database", "space_group": "Fdd2", "cell": {"a": 5.333, "b": 16.023, "c": 12.731}, "sites": [["Sc", "8a", 0, 0, 0], ["Sc", "16b", 0.0146, 0.1694, 0.5056], ["Si", "8a", 0, 0, 0.4511], ["Si", "16b", 0.0005, 0.1646, 0.0871], ["Si", "16b", 0.0583, 0.1838, 0.9021]]}}, "notes_on_the_results": {"notes": ["The relaxed crystal is itself among the listed phases, one from Alexandria.", "No lower state came from starting with parallel spins."]}, "run_times": {"relaxation_and_ground_state": ["The learned potential PET-MAD, first guess at the structure, which DFT may not use (16 atoms): 12 s on 4 vCPUs (Intel Xeon).", "r²SCAN single point, 2 runs (16 atoms): 19 s (160 k-points, light settings) and 46 s (45 k-points, spin-polarised) on 4 vCPUs.", "r²SCAN single point, 3 runs (16 atoms): from 7 s to 13 s (both of those: 160 k-points, spin-polarised, light settings) on 16 vCPUs (AMD EPYC), summing to 32 s.", "r²SCAN relaxation (16 atoms, 160 k-points, 5 steps): 11 s on 16 vCPUs (AMD EPYC).", "r²SCAN single point with band energies (16 atoms, 192 k-points, bands at 189 k-points): 26 s on 16 vCPUs (AMD EPYC).", "Together these used 24 vCPU-minutes."]}}